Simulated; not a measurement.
{"formula": "RbK3Pt2As2", "space_group": "Pm", "property": "magnetic ground state among collinear orders", "method": {"name": "r²SCAN+rVV10", "program": "dft", "known_error": "On metals with no moment on V to Ni or in an f shell in our tests, it told rightly whether a magnet has a net moment or is an antiferromagnet in 4 of 7, gave moments to 7 of 18 that have no magnetic order, and made weak magnets' moments several times too large. Its competing phases and elements may have used any of our builds. Put on one zero, their energies agreed within 0.13 meV per atom in nine of ten, but about one magnetic run in fifty ended in another state."}, "notes": ["The moments are spins alone, and a site's is that within a sphere whose radius is about 0.4 of its atom's shortest bond.", "A label such as As1 counts that element's sites, in the structure's order.", "The values with spin–orbit coupling rest on a further run, with no atom moved and the spins started along c. All the others leave it out.", "r²SCAN+rVV10 can give a metal moments that are too large, or that the real one lacks, and can choose the wrong order."], "caution": "Some of these results are doubtful; see the notes after them.", "values": {"magnetic_order": "ferromagnetic", "kind_of_order_is_decided_in_this_method": false, "net_moment_μB_per_formula_unit": 0.99, "magnetisation_T": 0.053, "site_moments_μB": {"Pt": 0.14, "As1": 0.12, "As2": 0.1}, "spin_polarisation_at_fermi_level_percent": -37, "with_spin_orbit": {"net_spin_moment_μB_per_formula_unit": 0.9}, "without_it_on_the_same_k_points": {"net_spin_moment_μB_per_formula_unit": 0.99}, "list_of_orders": [{"order": "parallel spins", "energy_meV_per_magnetic_atom": 0}, {"order": "no moments", "energy_meV_per_magnetic_atom": 34}]}, "structure": {"cell": {"a": 6.193, "b": 5.736, "c": 6.357, "beta": 104.59}, "sites": [["Rb", "1a", 0, 0, 0], ["K", "1a", 0.3541, 0, 0.6626], ["K", "1b", 0.0581, 0.5, 0.3441], ["K", "1b", 0.71, 0.5, 0.6833], ["Pt", "2c", 0.5306, 0.2515, 0.1787], ["As", "1a", 0.7803, 0, 0.4353], ["As", "1b", 0.2855, 0.5, 0.9131]], "relaxed_in": "r²SCAN+rVV10", "starting_structure": "a calculated one from the Open Quantum Materials Database"}, "ground_state": {"method": "r²SCAN+rVV10", "program": "dft", "energy_above_hull_meV_per_atom": 4}, "notes_on_the_results": {"notes": ["By their coarse meshes of k-points, the list's energies can be several meV off.", "The polarisation is averaged over about 0.1 eV, and is negative since it favours the minority spin.", "The magnetic order is undecided, since a rougher run with opposed spins, which are slight within the atomic spheres, ended near or below parallel spins and wasn't followed up. The values are for the lowest of the other states.", "No state is clearly lower than this one, of those found from seven collinear starts. The list's distances and energies, per Pt, are from rougher runs with fewer k-points, on the structure relaxed from parallel spins. With the two compared states relaxed and with the full k-points, the best other state lies 29 meV per Pt higher. Most of the moment lies outside the spheres of the atoms that count as magnetic, so these energies aren't couplings between those atoms' spins. One rougher run, whose opposed spins are slight within the atomic spheres, ended 1.7 meV per Pt above parallel spins, and isn't counted among the other states. So parallel spins may lead by less or not at all."]}}